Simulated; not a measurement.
{"formula": "LaPdP", "space_group": "P-6m2", "property": "optical response and colour of a metal", "method": {"name": "r²SCAN", "program": "dft", "known_error": "In our tests on 21 metals, its reflectance near 633 nm missed the measured one by 4 percentage points in the median, but by 19 to 28 in copper, TiN and AuAl₂, and in an earlier test by 38 in VN."}, "notes": ["The spectrum is that of independent particles, without local fields or spin–orbit coupling. The free electrons' damping isn't calculated, but taken as 0.1 eV. The transitions between bands are smeared by 0.1 eV, and their lifetimes, which would smooth peaks and dips, are left out.", "A reflectance is a flat surface's at normal incidence, and the colour is that of its mirror reflection in daylight. They and ε are means over polarisations. The film is free-standing and has that mean ε, and the sunlight is AM1.5G. The sphere is far smaller than the wavelength, and a value for a range is a mean over photon energy.", "r²SCAN misplaces the f levels of La, so the transitions from or to them are unreliable.", "The lowest plasmon is taken as the first energy at which ε₁ rises through zero with an ε₂ under 2, or under 5 if that zero is sharp. The strongest peak of energy loss can lie far higher. Over 8 eV ε₁ often grazes zero, so the plasmon can be many eV wide, and another zero could have counted. Its energy hasn't been tested against measurement."], "caution": "The crystal's structure or ground state is in some doubt; see the notes after the results.", "values": {"unscreened_plasma_energy_of_free_electrons_eV": 2.12, "least_unscreened_plasma_energy_over_polarisations_eV": 1.76, "polarisation_of_plasmon_and_onset": "across c", "lowest_plasmon_eV": 13.94, "interband_onset_eV": null, "reflectance_percent": {"450 nm": 43, "550 nm": 45, "633 nm": 54, "650 nm": 54}, "permittivity_at_633_nm": {"ε1": 9.6, "ε2": 26}, "interband_ε2": {"0.5 eV": 3.3, "0.75 eV": 2.8, "1 eV": 3.4, "1.25 eV": 5.3, "1.5 eV": 9.8, "2 eV": 24, "3 eV": 12, "5 eV": 10}, "colour_CIELAB": {"L*": 74, "a*": 7, "b*": 5, "C*": 8}, "sunlight_absorbed_by_an_opaque_piece_percent": 57, "daylight_through_a_10_nm_film_percent": 27, "width_of_hyperbolic_range_eV": 0.0, "absorption_of_a_small_sphere_in_water_um2_per_um3": {"400 to 700 nm": 13, "700 to 1350 nm": 1.8}, "mean_interband_ε2_from_800_to_2500_nm": 4.7}, "structure": {"cell": {"a": 4.262, "c": 4.039}, "sites": [["La", "1a", 0, 0, 0], ["Pd", "1d", "1/3", "2/3", 0.5], ["P", "1f", "2/3", "1/3", 0.5]], "relaxed_in": "r²SCAN", "starting_structure": "a calculated one from the Alexandria database"}, "ground_state": {"method": "r²SCAN", "program": "dft", "energy_above_hull_meV_per_atom": 13, "magnetic_order": "none"}, "notes_on_the_results": {"notes": ["The free electrons' plasma energy is 2.12 eV (2.3 across c and 1.8 along c). The plasmon is given for light polarised across c, where the crystal conducts best. That polarisation's ε₁ first rises through zero at 0.55 eV, but with an ε₂ of 7.5 that is too damped to count as a plasmon. The lowest zero that is sharp, or has little loss, is the plasmon at 13.94 eV. By axis, the lowest plasmons are: none under 8 eV (a zero at 0.55 eV is too damped) across c and 7.99 eV (a zero at 0.43 eV is too damped) along c.", "Up to 8 eV, the mean ε₂ of the transitions between bands has a local peak of 27 at 1.9 eV. For light polarised across c, the ε₂ of the transitions between bands is already over 1 at 0.3 eV, the lowest energy that is looked at, so no onset is given. A clear window, in which it stays under 1 just above the plasmon, is looked for only where the plasmon lies under 5 eV.", "At 633 nm, depending on the polarisation, it reflects 55% across c and 52% along c, a contrast of 3 points.", "The absorption of a small sphere of it in water has no strong, clear peak between 0.5 and 5 eV, but rises to 42 μm² per μm³ by 5 eV. The sphere's plasmon needs ε₁ near −3.5 and a small ε₂.", "From 6.59 eV to 7.41 eV, ε₁ is negative for one polarisation and positive for another, and that is the widest of several such stretches. But to count as hyperbolic it has to be larger in size than ε₂ in both, and no such range is 0.05 eV wide. Within that stretch it comes nearest at 7.19 eV, where ε is −0.91 + 4.9i across c and 1.0 + 5.5i along c.", "The remaining notes are on the crystal's structure and ground state.", "The crystal lies 13 meV per atom above another structure of this formula, one from the Materials Project in space group P6_3/mmc."]}, "run_times": {"this_property": ["r²SCAN single point with independent-particle optics (3 atoms, 1,100 k-points, 54 bands, k·p interpolation between the k-points): 25 s on 4 vCPUs (AMD EPYC)."]}}